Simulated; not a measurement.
{"formula": "GeSiO4", "space_group": "P3_121", "property": "core-level shift in X-ray photoemission", "of": {"line": "Ge 3d", "reference": "germanium, in space group 227"}, "method": {"name": "r²SCAN without spin–orbit coupling, with a core electron taken out of one atom in a supercell of 54 atoms, and the valence electrons relaxed (ΔSCF). Our own script subtracts the reference crystal's result", "program": "VASP 6.6.1, with our DFT code and pydefect 0.10.1 for a charged supercell's images", "known_error": "In our tests on 16 lines of oxides with a gap, 11 shifts were 0.4 to 1.5 eV above the measured ones, by 1.1 on average, and the others, which were Ti's and those of the narrow-gap Bi₂O₂Se, were up to 0.8 below them."}, "notes": ["The hole leaves the supercell charged. The screening part includes a correction of +0.85 eV for its periodic images, with the electrons' permittivity of 2.6 to 2.7 that our DFT code gives in r²SCAN.", "Where Ge is bonded to oxygen or fluorine, as here, its line is less sure than usual. In our tests on oxides, a second code's shifts differed from VASP's by 0.3 to 0.5 eV.", "Counted from the valence band's top, as the known error's measurements of such crystals are too, a shift tells as much of that top as of the atom's charge. Counted from the Fermi level, as most spectra are, the line would lie higher by up to that top's real distance from the conduction band. The top is r²SCAN's, whose error differs between kinds of state, so a small shift between two crystals with unlike tops may be the functional's.", "The reference is counted from its valence band's top, so the shift is higher than it would be from its Fermi level, by up to its gap. The reference's hole is corrected for its periodic images, and that is subtracted with it.", "A positive shift is a higher binding energy than the reference's. The initial-state part is from the level's depth in the ground state, and the screening part is positive where the hole is screened less well than in the reference. Satellites, vibrations and surfaces are left out.", "The level's depth is from the crystal's own cell, and the screening part from two runs of the supercell with the same settings, with the hole and without. There the hole's atom is a species of its own, and the others may have softer PAW files.", "The reference was calculated at its measured structure.", "The remaining notes are on the crystal's structure and ground state.", "The gap in r²SCAN is typically 20 to 30% too narrow, by our tests."], "structure": {"cell": {"a": 4.95, "c": 11.063}, "sites": [["Ge", "3a", 0.4577, 0, "1/3"], ["Si", "3b", 0.4588, 0, "5/6"], ["O", "6c", 0.1063, 0.7015, 0.2791], ["O", "6c", 0.1254, 0.7195, 0.7867]], "relaxed_in": "r²SCAN", "starting_structure": "an ordered model of a disordered alloy, made by putting other elements into a structure from the Materials Project or the Crystallography Open Database and relaxing it with the learned potential PET-OMat"}, "values": {"binding_energy_from_the_valence_band_top_eV": 28.78, "binding_energy_shift_eV": -0.58, "initial_state_part_eV": -2.2, "screening_part_eV": 1.62, "counted_from": "the valence band's top", "reference_counted_from": "the valence band's top"}, "ground_state": {"method": "r²SCAN", "program": "our DFT code", "energy_above_hull_meV_per_atom": 41, "magnetic_order": "none"}, "run_times": {"this_property": ["Our DFT code, r²SCAN DFPT permittivity and Born charges with their ground state (18 atoms, 50 k-points, 50-point k-mesh for the density and further k-points of its own for the field's response): 9 s on 16 vCPUs (AMD EPYC).", "Our DFT code, r²SCAN DFPT permittivity and Born charges with their ground state (2 atoms, 9×9×9 k-mesh, 9×9×9 k-mesh for the density and further k-points of its own for the field's response): 6 s on 4 vCPUs (AMD EPYC).", "pydefect, image-charge correction, 2 runs: 2 to 3 s each on 4 vCPUs (AMD EPYC).", "Its runs, timed or not, include those on its reference."]}}